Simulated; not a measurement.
{"formula": "NaHoNiWO6", "space_group": "P2_1", "property": "refractive index and optical absorption", "method": {"name": "r²SCAN+U by independent particles, moved to HSE06's gap, without excitons, local fields, phonons or spin–orbit coupling", "program": "our DFT code", "known_error": "We have no test on magnets or with 4f electrons held in the core, and in our tests on 54 other crystals with direct gaps over 1.2 eV, it missed the refractive index measured below the gap by 3% on average."}, "notes": ["Spin–orbit coupling, which is left out, narrows the band gap by an estimated 0.15 eV, and may move the onsets by as much.", "The onsets share the error of HSE06's gap. In our tests on 44 magnetic insulators of 3d metals, HSE06 missed the measured gap, mostly an edge of absorption, by 0.7 eV on average, and was usually too wide.", "The remaining notes are on the crystal's structure and ground state.", "Ho is calculated as trivalent, with its 4f electrons held in the core, so their moment and levels are left out. Its PAW file is pslibrary's, regenerated with an added f projector that was set by agreement with VASP.", "In our tests on oxides of divalent Mn or Ni, the gap in r²SCAN with a U was mostly too narrow, by up to 1.8 eV.", "With spin–orbit coupling a gap in r²SCAN+U is usually too narrow, so it needn't be nearer the real one than the gap without.", "The ground state's values with spin–orbit coupling are our DFT code's without it, plus the changes that VASP finds in r²SCAN+U, since our DFT code can't add it with our PAW files that hold 4f electrons in the core.", "r²SCAN+U can choose the wrong magnetic order, or give one to a crystal that really has none."], "caution": "The crystal's structure or ground state is in some doubt; see the notes after the results.", "values": {"refractive_index_at_long_wavelengths": 2.11, "electronic_permittivity": 4.45, "refractive_index_at_589_nm": 2.17, "refractive_index_at_589_nm_by_polarisation": {"nearly perpendicular to the ab plane": 2.14, "at 6° from a": 2.17, "along b": 2.2}, "birefringence_at_long_wavelengths": 0.051, "birefringence_at_589_nm": 0.061, "abbe_number": 25, "onset_of_direct_absorption_at_1_per_μm_eV": 4.43, "onset_above_band_gap_eV": 0.08, "onset_of_direct_absorption_at_10_per_μm_eV": 4.7, "direct_absorption_at_589_nm_per_μm": 0, "efficiency_of_an_ideal_solar_cell_0.5_μm_thick_by_direct_absorption_percent": 0.0}, "structure": {"cell": {"a": 5.298, "b": 5.492, "c": 7.731, "beta": 90.11}, "sites": [["Na", "2a", 0.2458, 0, 0.0016], ["Ho", "2a", 0.2659, 0.1056, 0.5007], ["Ni", "2a", 0.2498, 0.5445, 0.7497], ["W", "2a", 0.239, 0.5394, 0.2348], ["O", "2a", 0.0565, 0.2185, 0.779], ["O", "2a", 0.0762, 0.238, 0.2167], ["O", "2a", 0.1423, 0.5039, 0.4955], ["O", "2a", 0.3293, 0.5696, 0.0095], ["O", "2a", 0.4385, 0.8193, 0.3155], ["O", "2a", 0.4649, 0.845, 0.6854]], "relaxed_in": "r²SCAN+U (U = 2.4 eV on Ni and 3 eV on W)", "starting_structure": "a calculated one from the Open Quantum Materials Database"}, "ground_state": {"method": "r²SCAN+U", "program": "our DFT code", "energy_above_hull_meV_per_atom": 8, "magnetic_order_without_4f_moments": "antiferromagnetic"}, "notes_on_the_results": {"notes": ["Every transition is moved up by 0.89 eV, which makes the least direct gap 4.38 eV, as in HSE06. The band gap in HSE06 is 4.35 eV, and without phonons nothing is absorbed between the two.", "The transition across r²SCAN+U's least direct gap is weak: its Kane energy 2|p|²/m is 0.04 eV, as a mean over polarisations. That is summed over the 2 transitions within about 0.03 eV of the lowest. The first transition at that point whose mean Kane energy is 1 eV or more lies 1.12 eV higher.", "The polarisations' onsets lie close together: their spread, from where one reaches 1 per μm to where all do, is 0.07 eV.", "Up to 11 eV, the mean ε₂, smoothed, has a peak of 6.0 at 6.1 eV.", "In a magnet one shift for all transitions is crude, and those within an ion's own shell, which colour many such crystals, are missing. If p, d or f levels of W form a band edge, spin–orbit coupling mixes them, which can brighten a weak or forbidden transition, though not one that parity forbids. The 4f electrons of Ho are held in the core, so every transition from or to them is missing, and the real crystal can absorb light below these onsets.", "The remaining notes are on the crystal's structure and ground state.", "The ground state's band edges weren't searched for again with spin–orbit coupling, so its gap with that may be too wide."]}, "run_times": {"this_property": ["Our DFT code, HSE06 single point with band energies (40 atoms, 12 k-points, bands at 6 k-points, spin-polarised): 25 min on 16 vCPUs (AMD EPYC).", "Our DFT code, r²SCAN+U single point with independent-particle optics, 2 runs (40 atoms, 96 k-points, spin-polarised): 2.6 min (1 k-point for the optics, 119 empty bands) and 1.7 h (164 empty bands) on 16 vCPUs (AMD EPYC).", "Together these used 34 vCPU-hours."]}}